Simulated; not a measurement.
{"formula": "PdPtP", "space_group": "Pnma", "property": "plasma frequency and Fermi velocity", "method": {"name": "r²SCAN", "program": "The DFT code and BoltzTraP2 26.3.1", "known_error": "In our tests on 28 metals, its plasma frequencies missed the measured ones by 13% in the median and were mostly too high, most of all in the magnets Fe and FeSn, at 1.7 and 2.6 times the measured."}, "notes": ["BoltzTraP2 interpolated the bands from 1323 irreducible k-points. The sums over the Fermi surface are at 300 K, without spin–orbit coupling. The plasma frequency is Drude's, unscreened. All electrons are taken to have one mean free path λ, which isn't calculated. Correlations that make electrons heavier are left out."], "structure": {"cell": {"a": 7.843, "b": 3.336, "c": 6.917}, "sites": [["Pd", "4c", 0.0381, 0.25, 0.1615], ["Pt", "4c", 0.1463, 0.25, 0.5495], ["P", "4c", 0.2068, 0.25, 0.88]], "relaxed_in": "r²SCAN", "starting_structure": "a calculated one from the Alexandria database"}, "values": {"plasma_frequency_eV": 3.37, "rms_fermi_velocity_1e5_m_per_s": 4.4, "resistivity_times_mean_free_path_1e-16_ohm_m2": 20.3, "lowest_plasma_frequency_eV": 3.32, "highest_plasma_frequency_eV": 3.42, "resistivity_times_mean_free_path_along_best_axis_1e-16_ohm_m2": 19.6, "resistivity_times_mean_free_path_along_worst_axis_1e-16_ohm_m2": 20.7}, "ground_state": {"method": "r²SCAN", "program": "dft", "energy_above_hull_meV_per_atom": 102, "magnetic_order": "none"}, "notes_on_the_results": {"notes": ["The plasma frequency is 3.42 eV along c, 3.37 along a and 3.32 along b, with a root mean square of 3.37. On their own k-mesh, these sums have 0.34 states per eV and atom at the Fermi level.", "The resistivity times λ is 19.6 × 10⁻¹⁶ Ω m² along a, 20.7 along b and 20.7 along c, with a harmonic mean of 20.3."]}, "run_times": {"this_property": ["r²SCAN single point with band energies, 8 runs (12 atoms, 270 k-points): from 8 s (bands at 200 k-points) to 26 s (bands at 320 k-points) on 16 vCPUs, summing to 1.9 min.", "BoltzTraP2, band interpolation and Boltzmann transport, 4 runs (12 atoms, 6 bands): from 4 s (84 irreducible k-points) to 28 s (1,323 irreducible k-points) on 4 vCPUs, summing to 49 s.", "Together these used 33 vCPU-minutes."]}}